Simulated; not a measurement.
{"material": "YB₁₂ on AlGaN₂(10-10)", "family": "contacts to nitride semiconductors", "design": {"semiconductor": "AlGaN2", "face": "(10-10)", "contact": "YB12"}, "name": "YB₁₂ on AlGaN₂(10-10)", "semiconductor": "AlGaN2", "semiconductor_face": "(10-10)", "contact": "YB12", "contact_structure": "relaxed from COD 2310102", "contact_space_group": "Fm-3m", "spin": "none, so any magnetic order is left out", "terminating_element": null, "segregated_element": null, "method": "Periodic cells of alternating semiconductor and contact, each with two interfaces and its own orientation of the contact, which takes the strain. The learned potential PET-MAD chose each cell's endings and arrangement. Our DFT code then relaxed all but the semiconductor's middle in r²SCAN (PAW, 480 eV). A barrier joins r²SCAN's Fermi level to the bulk's HSE06 band edges through the electrostatic potential in that middle, with spin–orbit coupling in the valence edge. It is the named face's, and the interface energy is the mean of that face's and the opposite one's. The interface energy is against the bulk semiconductor and the strained contact, whose strain energy is the learned potential's, at the chemical potentials given, which are in the middle of any range that is left free, and against the pure element for any added atoms. That with no reservoir has each cell at the potentials that favour it least, of those that the two crystals allow with the difference between the two mixed elements held as given. A relaxation has settled once its forces are under 0.12 eV/Å and the next step promises under 0.03 eV, or once they are under 0.35 eV/Å and two steps have gained under 0.03 eV.", "check_against_measurements": {"summary": "This method failed its comparison with measurements on such contacts. Against published electron barriers of 13 contacts on GaN and AlN, it was 1.16 eV off (root mean square), though studies of n-type and p-type layers differ by more than that among themselves. Within one study, the difference between two contacts was 1.00 eV off, which is worse than the 0.42 eV of predicting none. AlGaN₂, BN, most compounds and interface energies are unchecked. That comparison came before the search was made to favour stoichiometric faces, and a rerun of most of its cases was still worse than predicting none. The calculated gaps of GaN and AlN are 3.15 and 5.61 eV, against a measured 3.43 (Liu et al., MRS Proceedings) and 6.02 (Physical Review B 82, 075208, 2010). So these values are this method's, and aren't known to be a real contact's.", "properties": {}}, "notes": ["with one cell, the barrier is that of the arrangement found, and another search could give a different one", "this face is nonpolar, but the ordered crystal's two sides differ, so the barrier is one side's, and is rough, as the potential's slope in the semiconductor's middle is followed in a straight line to the face", "every interface is clean and at 0 K; the search lets the outer 3 to 4 Å of each crystal mix, which for a reactive metal can take up most or all of the contact, as that may be only 11 Å thick", "the search is short and can miss the lowest arrangement, and the barriers have no image lowering or band bending", "the k-mesh is shifted to leave out the zone's centre, so states at a band's very edge aren't sampled; a negative barrier means that the Fermi level lies in the band, and its size is rough", "VASP supplied the band edges' small steps from the k-mesh to the true extrema, and the spin–orbit shift", "the two mixed elements' chemical potentials differ as the energies of formation of AlN and GaN do, or as nearly as the contact allows", "in choosing the cells, any more or less N than a stoichiometric face has was priced at whichever end of the semiconductor's range of chemical potentials favours it least", "AlGaN₂ is an ordered crystal, which stands for the alloy with equal parts"], "electron_barrier_eV": 1.66, "hole_barrier_eV": 2.52, "hse06_band_gap_eV": 4.18, "interface_energy_J_per_m2": 1.98, "interface_energy_with_no_reservoir_J_per_m2": 2.37, "values_are": "means over the cells", "cells_without_a_result": 0, "barrier_standard_error_eV": 0.27, "barrier_standard_error_is": "from the 0.27 eV by which such a contact's cells usually scatter", "chemical_potentials_against_the_elements_eV": {"Al": -2.6, "Ga": -0.65, "N": -0.65, "Y": -1.74, "B": -0.14}, "cells": [{"contact_face": "(111)", "contact_strains_percent": [2.9, -3.8], "area_angstrom2": 48.1, "formula": "Al24B84Ga27N52Y8", "electron_barrier_eV": 1.66, "hole_barrier_eV": 2.52, "interface_energy_J_per_m2": 1.98, "rough_electron_barrier_at_the_opposite_face_eV": 0.91, "k_mesh": [6, 4, 1], "largest_force_eV_per_angstrom": 0.118, "relaxation_settled": true, "thickest_mixed_layer_angstrom": 0.5, "contact_atoms": 92, "contact_atoms_over_3.6_angstrom_from_the_semiconductors": 60, "structure_from_the_learned_potential": {"lattice_angstrom": [[0.0, 5.098, 0.0], [-9.436, 0.0, 0.0], [-2.637, 0.102, 39.299]], "species": ["B", "B", "B", "B", "B", "B", "B", "B", "B", "B", "B", "B", "B", "B", "B", "B", "B", "B", "Y", "Y", "B", "B", "B", "B", "B", "B", "B", "N", "N", "Ga", "N", "Ga", "Ga", "Al", "N", "Al", "Al", "N", "N", "N", "N", "Ga", "N", "Ga", "Ga", "Al", "N", "Al", "N", "Al", "N", "Ga", "N", "Ga", "N", "Ga", "N", "Al", "N", "Al", "N", "Al", "N", "Ga", "N", "Ga", "N", "Ga", "N", "Al", "N", "Al", "N", "Al", "N", "Ga", "N", "Ga", "N", "Ga", "N", "Al", "N", "Al", "N", "Al", "N", "Ga", "N", "Ga", "N", "Ga", "N", "Al", "N", "Al", "N", "Al", "N", "Ga", "N", "Ga", "N", "Ga", "N", "N", "Al", "Al", "N", "Al", "N", "Ga", "N", "Ga", "N", "Ga", "N", "N", "Al", "N", "N", "Al", "Al", "Ga", "Ga", "N", "N", "Ga", "N", "B", "B", "B", "B", "B", "N", "Y", "Y", "B", "B", "B", "B", "B", "B", "B", "B", "B", "B", "B", "B", "B", "B", "B", "B", "B", "B", "B", "B", "B", "B", "B", "B", "Y", "Y", "B", "B", "B", "B", "B", "B", "B", "B", "B", "B", "B", "B", "B", "B", "B", "B", "B", "B", "B", "B", "B", "B", "B", "B", "Y", "Y", "B", "B", "B", "B", "B", "B"], "cartesian_positions_angstrom": [[-0.247, 2.981, -14.861], [-3.438, 4.716, -14.828], [-8.163, 2.168, -14.841], [-4.972, 0.441, -14.774], [-1.857, 0.516, -14.802], [-1.873, 2.207, -14.797], [-6.609, 3.115, -14.744], [-3.495, 2.975, -14.782], [-6.594, 4.801, -14.686], [-8.211, 0.444, -14.672], [-5.033, 2.187, -14.688], [-0.29, 4.711, -14.665], [-1.159, 3.069, -13.385], [-2.847, 3.755, -13.372], [-7.614, 1.328, -13.258], [-1.404, 4.812, -13.276], [-5.881, 0.63, -13.238], [-6.128, 2.356, -13.248], [-3.384, 1.336, -12.811], [-8.183, 3.988, -12.605], [-0.679, 2.231, -11.97], [-3.823, 3.696, -11.895], [-5.662, 3.248, -11.868], [-1.08, 0.574, -11.821], [-5.254, 4.899, -11.774], [-8.656, 1.256, -11.711], [-3.313, 4.85, -10.773], [-7.97, 0.63, -10.532], [-1.881, 0.132, -10.513], [-1.534, 3.191, -10.463], [-4.564, 0.464, -10.395], [-7.196, 2.406, -10.377], [-4.584, 2.43, -10.279], [-7.909, 5.101, -8.761], [-7.818, 3.206, -8.72], [-1.595, 5.136, -8.574], [-4.746, 5.053, -8.539], [-4.695, 3.177, -8.547], [-1.577, 3.231, -8.567], [-6.336, 0.57, -7.763], [-9.438, 0.582, -7.763], [-9.396, 2.536, -7.769], [-3.166, 0.58, -7.699], [-6.307, 2.53, -7.669], [-3.116, 2.529, -7.653], [-6.305, 0.011, -5.895], [-6.291, 3.217, -5.902], [-3.145, 0.006, -5.864], [-3.144, 3.219, -5.883], [-9.431, 0.006, -5.91], [-9.425, 3.205, -5.948], [-7.864, 2.55, -4.994], [-7.864, 0.584, -4.994], [-4.718, 2.55, -4.994], [-4.718, 0.584, -4.994], [-1.573, 2.55, -4.994], [-1.573, 0.584, -4.994], [-4.718, 0.012, -3.178], [-4.718, 3.217, -3.178], [-1.573, 0.012, -3.178], [-1.573, 3.217, -3.178], [-7.864, 0.012, -3.178], [-7.864, 3.217, -3.178], [-6.291, 2.55, -2.27], [-6.291, 0.584, -2.27], [-3.145, 2.55, -2.27], [-3.145, 0.584, -2.27], [-9.436, 2.55, -2.27], [-9.436, 0.584, -2.27], [-3.145, 0.012, -0.454], [-3.145, 3.217, -0.454], [-9.436, 0.012, -0.454], [-9.436, 3.217, -0.454], [-6.291, 0.012, -0.454], [-6.291, 3.217, -0.454], [-4.718, 2.55, 0.454], [-4.718, 0.584, 0.454], [-1.573, 2.55, 0.454], [-1.573, 0.584, 0.454], [-7.864, 2.55, 0.454], [-7.864, 0.584, 0.454], [-1.573, 0.012, 2.27], [-1.573, 3.217, 2.27], [-7.864, 0.012, 2.27], [-7.864, 3.217, 2.27], [-4.718, 0.012, 2.27], [-4.718, 3.217, 2.27], [-3.145, 2.55, 3.178], [-3.145, 0.584, 3.178], [-9.436, 2.55, 3.178], [-9.436, 0.584, 3.178], [-6.291, 2.55, 3.178], [-6.291, 0.584, 3.178], [-9.436, 0.012, 4.994], [-9.436, 3.217, 4.994], [-6.291, 0.012, 4.994], [-6.291, 3.217, 4.994], [-3.145, 0.012, 4.994], [-3.145, 3.217, 4.994], [-1.577, 2.547, 5.866], [-1.578, 0.589, 5.903], [-7.853, 2.549, 5.88], [-7.858, 0.587, 5.914], [-4.723, 2.554, 5.906], [-4.72, 0.583, 5.941], [-1.589, 3.22, 7.672], [-1.586, 5.108, 7.704], [-7.844, 5.104, 7.722], [-7.827, 3.216, 7.695], [-4.728, 5.102, 7.764], [-4.735, 3.206, 7.745], [-9.423, 2.55, 8.498], [-0.004, 0.606, 8.588], [-3.141, 2.548, 8.58], [-3.138, 0.584, 8.697], [-6.305, 2.53, 8.671], [-6.301, 0.562, 8.731], [-0.018, 3.263, 10.241], [-0.031, 5.13, 10.365], [-3.104, 3.226, 10.405], [-6.265, 3.164, 10.489], [-3.131, 5.113, 10.521], [-6.296, 5.072, 10.555], [-1.49, 2.588, 11.152], [-4.636, 2.542, 11.383], [-1.515, 0.628, 11.441], [-4.702, 0.512, 11.489], [-7.94, 3.155, 11.481], [-7.983, 0.166, 11.529], [-8.563, 0.647, 12.858], [-1.066, 1.376, 12.873], [-4.562, 5.0, 12.945], [-8.935, 2.302, 13.095], [-4.46, 3.303, 13.261], [-5.781, 4.08, 13.404], [-1.611, 4.027, 13.768], [-6.277, 1.557, 13.812], [-2.146, 1.435, 14.336], [-8.299, 4.948, 14.355], [-3.802, 0.671, 14.389], [-3.655, 2.427, 14.439], [-8.492, 3.21, 14.473], [-6.759, 4.07, 14.529], [-9.425, 4.832, 15.748], [-1.527, 0.551, 15.791], [-4.711, 2.293, 15.87], [-3.137, 4.872, 15.863], [-7.844, 0.629, 15.897], [-6.244, 3.095, 15.908], [-7.847, 2.315, 15.921], [-1.552, 2.283, 15.915], [-3.128, 3.191, 15.927], [-4.735, 0.554, 15.933], [-0.022, 3.099, 15.951], [-6.257, 4.844, 16.052], [-7.222, 3.219, 17.352], [-2.49, 0.658, 17.299], [-8.867, 4.04, 17.332], [-4.13, 1.449, 17.349], [-7.35, 4.958, 17.415], [-2.602, 2.388, 17.386], [-4.636, 4.006, 18.061], [-9.38, 1.471, 18.042], [-6.683, 2.399, 18.729], [-1.974, 4.942, 18.704], [-5.163, 1.451, 18.774], [-0.445, 4.038, 18.771], [-6.834, 0.675, 18.808], [-2.08, 3.204, 18.788], [-7.76, 2.254, 20.128], [-3.042, 4.816, 20.119], [-4.566, 0.529, 20.165], [-9.287, 3.074, 20.147], [-6.174, 3.169, 20.214], [-1.456, 0.613, 20.216], [-6.171, 4.854, 20.208], [-1.458, 2.306, 20.227], [-7.781, 0.522, 20.296], [-3.063, 3.08, 20.268], [-4.587, 2.267, 20.288], [-9.305, 4.806, 20.327], [-5.553, 0.646, 21.638], [-0.799, 3.222, 21.643], [-7.193, 1.461, 21.675], [-2.464, 4.022, 21.649], [-5.661, 2.382, 21.693], [-0.945, 4.954, 21.733], [-2.982, 1.457, 22.37], [-7.697, 4.011, 22.39], [-5.028, 4.926, 23.024], [-0.273, 2.42, 23.06], [-3.49, 4.022, 23.073], [-8.212, 1.443, 23.109], [-5.122, 3.188, 23.07], [-0.442, 0.691, 23.142]]}, "structure_relaxed_in_r2scan": {"lattice_angstrom": [[0.0, 5.098, 0.0], [-9.436, 0.0, 0.0], [-2.696, 0.092, 39.32]], "species": ["B", "B", "B", "B", "B", "B", "B", "B", "B", "B", "B", "B", "B", "B", "B", "B", "B", "B", "Y", "Y", "B", "B", "B", "B", "B", "B", "B", "N", "N", "Ga", "N", "Ga", "Ga", "Al", "N", "Al", "Al", "N", "N", "N", "N", "Ga", "N", "Ga", "Ga", "Al", "N", "Al", "N", "Al", "N", "Ga", "N", "Ga", "N", "Ga", "N", "Al", "N", "Al", "N", "Al", "N", "Ga", "N", "Ga", "N", "Ga", "N", "Al", "N", "Al", "N", "Al", "N", "Ga", "N", "Ga", "N", "Ga", "N", "Al", "N", "Al", "N", "Al", "N", "Ga", "N", "Ga", "N", "Ga", "N", "Al", "N", "Al", "N", "Al", "N", "Ga", "N", "Ga", "N", "Ga", "N", "N", "Al", "Al", "N", "Al", "N", "Ga", "N", "Ga", "N", "Ga", "N", "N", "Al", "N", "N", "Al", "Al", "Ga", "Ga", "N", "N", "Ga", "N", "B", "B", "B", "B", "B", "N", "Y", "Y", "B", "B", "B", "B", "B", "B", "B", "B", "B", "B", "B", "B", "B", "B", "B", "B", "B", "B", "B", "B", "B", "B", "B", "B", "Y", "Y", "B", "B", "B", "B", "B", "B", "B", "B", "B", "B", "B", "B", "B", "B", "B", "B", "B", "B", "B", "B", "B", "B", "B", "B", "Y", "Y", "B", "B", "B", "B", "B", "B"], "cartesian_positions_angstrom": [[-0.221, 3.024, -14.842], [-3.42, 4.783, -14.792], [-8.133, 2.218, -14.813], [-4.962, 0.497, -14.755], [-1.847, 0.564, -14.801], [-1.848, 2.242, -14.802], [-6.577, 3.157, -14.746], [-3.457, 3.039, -14.822], [-6.579, 4.831, -14.68], [-8.186, 0.482, -14.711], [-5.002, 2.243, -14.716], [-0.274, 4.757, -14.687], [-1.155, 3.098, -13.382], [-2.83, 3.804, -13.378], [-7.597, 1.338, -13.279], [-1.374, 4.844, -13.276], [-5.885, 0.64, -13.209], [-6.1, 2.378, -13.268], [-3.374, 1.39, -12.819], [-8.197, 4.024, -12.608], [-0.696, 2.253, -11.977], [-3.838, 3.76, -11.934], [-5.678, 3.288, -11.886], [-1.081, 0.613, -11.839], [-5.267, 4.934, -11.758], [-8.626, 1.291, -11.75], [-3.318, 4.878, -10.799], [-7.994, 0.612, -10.529], [-1.899, 0.143, -10.517], [-1.537, 3.183, -10.46], [-4.56, 0.489, -10.384], [-7.262, 2.418, -10.43], [-4.635, 2.467, -10.291], [-7.91, 5.109, -8.782], [-7.812, 3.208, -8.709], [-1.598, 5.154, -8.59], [-4.751, 5.074, -8.544], [-4.693, 3.196, -8.534], [-1.575, 3.249, -8.551], [-6.34, 0.576, -7.745], [-9.44, 0.592, -7.752], [-9.39, 2.546, -7.778], [-3.168, 0.595, -7.687], [-6.309, 2.537, -7.685], [-3.117, 2.544, -7.658], [-6.307, 0.011, -5.908], [-6.291, 3.215, -5.893], [-3.144, 0.009, -5.875], [-3.144, 3.22, -5.87], [-9.432, 0.008, -5.924], [-9.424, 3.205, -5.935], [-7.864, 2.55, -4.994], [-7.864, 0.584, -4.994], [-4.718, 2.55, -4.994], [-4.718, 0.584, -4.994], [-1.573, 2.55, -4.994], [-1.573, 0.584, -4.994], [-4.718, 0.012, -3.178], [-4.718, 3.217, -3.178], [-1.573, 0.012, -3.178], [-1.573, 3.217, -3.178], [-7.864, 0.012, -3.178], [-7.864, 3.217, -3.178], [-6.291, 2.55, -2.27], [-6.291, 0.584, -2.27], [-3.145, 2.55, -2.27], [-3.145, 0.584, -2.27], [-9.436, 2.55, -2.27], [-9.436, 0.584, -2.27], [-3.145, 0.012, -0.454], [-3.145, 3.217, -0.454], [-9.436, 0.012, -0.454], [-9.436, 3.217, -0.454], [-6.291, 0.012, -0.454], [-6.291, 3.217, -0.454], [-4.718, 2.55, 0.454], [-4.718, 0.584, 0.454], [-1.573, 2.55, 0.454], [-1.573, 0.584, 0.454], [-7.864, 2.55, 0.454], [-7.864, 0.584, 0.454], [-1.573, 0.012, 2.27], [-1.573, 3.217, 2.27], [-7.864, 0.012, 2.27], [-7.864, 3.217, 2.27], [-4.718, 0.012, 2.27], [-4.718, 3.217, 2.27], [-3.145, 2.55, 3.178], [-3.145, 0.584, 3.178], [-9.436, 2.55, 3.178], [-9.436, 0.584, 3.178], [-6.291, 2.55, 3.178], [-6.291, 0.584, 3.178], [-9.436, 0.012, 4.994], [-9.436, 3.217, 4.994], [-6.291, 0.012, 4.994], [-6.291, 3.217, 4.994], [-3.145, 0.012, 4.994], [-3.145, 3.217, 4.994], [-1.578, 2.545, 5.874], [-1.577, 0.587, 5.894], [-7.854, 2.548, 5.89], [-7.858, 0.587, 5.905], [-4.722, 2.551, 5.916], [-4.719, 0.582, 5.932], [-1.587, 3.215, 7.661], [-1.584, 5.102, 7.712], [-7.842, 5.104, 7.73], [-7.827, 3.215, 7.688], [-4.724, 5.098, 7.774], [-4.727, 3.202, 7.734], [-9.424, 2.55, 8.513], [-0.002, 0.604, 8.585], [-3.135, 2.542, 8.594], [-3.133, 0.578, 8.692], [-6.3, 2.535, 8.675], [-6.298, 0.57, 8.717], [-0.03, 3.263, 10.241], [-0.03, 5.128, 10.384], [-3.099, 3.214, 10.393], [-6.256, 3.185, 10.466], [-3.124, 5.105, 10.545], [-6.288, 5.083, 10.572], [-1.498, 2.583, 11.191], [-4.637, 2.563, 11.396], [-1.508, 0.593, 11.475], [-4.695, 0.536, 11.485], [-7.929, 3.161, 11.479], [-7.975, 0.174, 11.529], [-8.561, 0.644, 12.875], [-1.052, 1.415, 12.902], [-4.54, 5.021, 12.941], [-8.872, 2.305, 13.093], [-4.454, 3.337, 13.274], [-5.807, 4.122, 13.406], [-1.545, 4.067, 13.773], [-6.278, 1.579, 13.803], [-2.144, 1.461, 14.356], [-8.344, 4.94, 14.365], [-3.773, 0.675, 14.347], [-3.69, 2.44, 14.468], [-8.45, 3.187, 14.477], [-6.766, 4.108, 14.542], [-9.428, 4.9, 15.796], [-1.535, 0.617, 15.849], [-4.715, 2.37, 15.916], [-3.13, 4.913, 15.855], [-7.839, 0.664, 15.906], [-6.254, 3.178, 15.965], [-7.844, 2.344, 15.93], [-1.563, 2.354, 15.871], [-3.132, 3.241, 15.928], [-4.723, 0.638, 15.883], [-0.021, 3.162, 15.916], [-6.253, 4.938, 15.999], [-7.278, 3.194, 17.386], [-2.532, 0.657, 17.333], [-8.875, 4.067, 17.338], [-4.142, 1.48, 17.358], [-7.316, 4.942, 17.399], [-2.582, 2.398, 17.368], [-4.664, 4.039, 18.058], [-9.396, 1.507, 18.052], [-6.732, 2.383, 18.768], [-2.008, 4.944, 18.746], [-5.167, 1.478, 18.774], [-0.45, 4.07, 18.772], [-6.794, 0.65, 18.797], [-2.043, 3.2, 18.778], [-7.785, 2.325, 20.194], [-3.066, 4.882, 20.18], [-4.602, 0.592, 20.212], [-9.321, 3.133, 20.182], [-6.198, 3.204, 20.229], [-1.481, 0.662, 20.236], [-6.197, 4.87, 20.225], [-1.482, 2.332, 20.243], [-7.793, 0.585, 20.27], [-3.071, 3.142, 20.238], [-4.612, 2.336, 20.245], [-9.33, 4.873, 20.295], [-5.618, 0.637, 21.671], [-0.86, 3.231, 21.672], [-7.226, 1.486, 21.693], [-2.499, 4.042, 21.672], [-5.66, 2.377, 21.684], [-0.956, 4.964, 21.722], [-3.015, 1.484, 22.382], [-7.712, 4.035, 22.408], [-5.073, 4.926, 23.066], [-0.321, 2.436, 23.092], [-3.511, 4.029, 23.082], [-8.244, 1.47, 23.124], [-5.12, 3.18, 23.062], [-0.459, 0.694, 23.144]]}}], "notes_on_the_results": {"notes": ["the search could add or remove atoms at the chemical potentials given, as if from a reservoir, and the interface energy includes what that gained; had the two crystals been their only source, with pure elements left over or the alloy's proportions shifted, the same cells would give 2.37 J/m², or less if those elements reacted in turn"]}, "run_times": ["structure search with the learned potential PET-MAD (195 atoms): 966 s on 16 vCPUs (AMD EPYC).", "r²SCAN relaxation in our DFT code (195 atoms): 456 s on 16 vCPUs (AMD EPYC).", "r²SCAN single point in our DFT code (195 atoms): 808 s on 16 vCPUs (AMD EPYC)."]}